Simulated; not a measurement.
{"title": "HCl turning OH into H₂O, with H₂O as the proton's relay, on hydroxylated monoclinic HfO₂(001), with 7.6 bridging OH per nm²", "sort": "an anion's removal by an acid", "process": "chemical etching, by neutral molecules or atoms in a vacuum, with no ions, light or solvent", "equation": "*Hf + *OH + HCl(g) + H₂O(g) → *Hf–Cl + H₂O(g) + H₂O(g)", "notation": "A star marks an atom that is bound to the rest of the solid, a dot a dangling bond, and (g) one molecule or atom in the gas.", "surface": "hydroxylated monoclinic HfO₂(001), with 7.6 bridging OH per nm².", "molecules": ["HCl, hydrogen chloride", "H₂O, water"], "series": [{"series": "A molecule parts over two of the surface's atoms (the proton's relay: H₂O; the surface: hydroxylated monoclinic HfO₂(001), with 7.6 bridging OH per nm²; the atoms to which its halves are drawn: Hf and OH)", "what_changes": "the etchant", "here": "HCl"}, {"series": "A molecule parts over two of the surface's atoms (the etchant: HCl; the surface: hydroxylated monoclinic HfO₂(001), with 7.6 bridging OH per nm²; the atoms to which its halves are drawn: Hf and OH)", "what_changes": "the proton's relay", "here": "H₂O"}, {"series": "A molecule parts over two of the surface's atoms (the etchant: HCl; the proton's relay: H₂O; the atoms to which its halves are drawn: a cation and OH)", "what_changes": "the surface and its site", "here": "hydroxylated monoclinic HfO₂(001), with 7.6 bridging OH per nm²; Hf and OH"}], "method": {"slab": "The slab was cut from the bulk crystal, with 4 trilayers, of which the lowest is held. Water was split on it, at places that were sought with the learned potential PET-MAD and ranked in r²SCAN+rVV10. Its back has the same ending, which is held too. For this record DFT relaxed all but the 36 held atoms of the slab's 120 (Hf₃₂H₁₆O₇₂), in a periodic cell of 10.18 by 10.37 Å at 90° (1.06 nm²) that is 27.5 Å high.", "dft": "Plane-wave PAW DFT, with a cutoff of 540 eV (around which the plane waves fade out), the Γ point alone, Gaussian smearing of 0.01 eV and a dipole correction. Each gas is one molecule in a box, at the same cutoff. Structures were converged on r²SCAN+rVV10's own forces, to 0.03 eV/Å unless a doubt says otherwise, by our optimiser, in which a learned potential only chooses the next point. Each energy is then a single point with a search for lower electronic states, magnetic ones included. The values in HSE06-D3(BJ), rev-vdW-DF2, RPBE and ωB97M-V are such single points on r²SCAN+rVV10's structures, and not those methods' own minima or saddles. RPBE has no dispersion term, so can put a state that dispersion binds, as it does a large adsorbed molecule, far too high.", "search": "Paths were searched with the potential PET-MAD (PET-MAD-S 1.6, learned from r²SCAN without spin), with D3(BJ) added. From 7 choices of reacting atoms it relaxed 128 poses with the bonds half made, tried to climb from 19 of them to saddles, and drove the bonds from 16 other starts, and found 13 paths, repeats included. The choices were of these sorts: over two bonded atoms; over two atoms that aren't bonded. One of the lowest paths was then tried in DFT. A lower path, or another reaction altogether, may exist. Any barrier between the gas and the path's start wasn't searched for in DFT. Beside those counts, a second search from 36 new starts, with another learned potential, offered DFT no further path. The lowest product was also sought by a second search, from new starts.", "zero_point_terms": "They are harmonic, from the vibrations of 15 atoms at and around the reacting bonds, with all the others held."}, "known_errors": ["This sort of step hasn't been checked against measurements. Where 17 saddles from the same search were set against experiments, mostly for small molecules on silicon and metals, r²SCAN+rVV10's energy from the gas was off by 0.38 eV on average (70% of their mean size), and too low in 16.", "In a random 44 steps with a whole barrier, a harder search from another seed moved that by a mean 0.04 eV (3%), and lowered no highest saddle by over 0.05 eV, but in two it found only a barrier 0.3 or 0.5 eV (5 or 48%) higher. Of eight with a partial or stray path, it lowered one by 1.05 eV (75% of those barriers' mean). Of 11 with no barrier, it gave a saddle in one. ", "Energies are electronic ones, extrapolated to no smearing, with no zero-point, thermal or entropy terms and no spin–orbit coupling. They hold for this slab and coverage, and the slab's size wasn't varied for this case."], "reacting_bonds": {"mechanism_searched": "The molecule's Cl goes to Hf. Its H goes to OH, which leaves as H₂O. The proton goes by way of H₂O, which takes it and gives up one of its own.", "site_and_mechanism": "over two bonded atoms", "bonds_to_form": ["Hf97–Cl121", "O123–H122", "O113–H124"], "bonds_to_break": ["Cl121–H122", "O123–H124"], "bonds_free_to_break_or_stay": ["O113–Hf93", "O113–Hf97"]}, "outcome": "No barrier was found along this path. DFT followed it downhill to the reacted state. It starts 0.60 eV below the reactants apart, with the gas's nearest atom 2.5 Å from one of the surface's. The step's largest rise is from the path's end to the products apart.", "values": [{"quantity": "barrier from the path's start to its end", "definition": "No saddle was found, in r²SCAN+rVV10. The other methods didn't test that.", "eV": {"r²SCAN+rVV10": 0.0}}, {"quantity": "largest rise", "definition": "Each method's own largest rise from one state to a later one, between the reactants and the products, among the states that it calculated. In r²SCAN+rVV10 it's from the path's end to the products apart. In r²SCAN+rVV10 its surface after the step lies 0.21 eV above the lowest product found, so a better way to the gas may need up to that much less.", "eV": {"r²SCAN+rVV10": 2.12, "HSE06-D3(BJ)": 1.9, "rev-vdW-DF2": 1.79, "RPBE": 0.63, "ωB97M-V": 2.01}, "agreement": "The slab's 4 methods with dispersion span 0.33 eV, or 16% of r²SCAN+rVV10's value.", "zero_point_term_to_add_eV": {"r²SCAN+rVV10": -0.22}}, {"quantity": "reaction energy", "definition": "The energy of the products apart less that of the reactants apart. It's negative where the step releases energy. The surface after was relaxed from this path's end, and may not be in its lowest form.", "eV": {"r²SCAN+rVV10": 0.29, "HSE06-D3(BJ)": 0.11, "rev-vdW-DF2": 0.2, "RPBE": -0.06, "ωB97M-V": 0.3}, "agreement": "The slab's 4 methods with dispersion agree on the sign, and span 0.19 eV, or 66% of r²SCAN+rVV10's value. RPBE, without dispersion, has the opposite sign to r²SCAN+rVV10.", "zero_point_term_to_add_eV": {"r²SCAN+rVV10": 0.04}}, {"quantity": "reaction energy to the lowest product found", "definition": "The same equation's energy, to the lowest product of a separate search over sites and conformers, which a learned potential proposed and DFT relaxed. No path to that product was calculated. This case's series take this value. Its route or site: over two bonded atoms. In it Hf93 is bonded to O105, O90, O103, O85, O78, O82 and Cl121; Hf97 is bonded to O108, O91, O85, O102, O84 and Cl121; Cl121 is bonded to Hf97 and Hf93. r²SCAN+rVV10 chose that product, and in RPBE the record's other one is lower.", "eV": {"r²SCAN+rVV10": 0.08, "HSE06-D3(BJ)": -0.06, "rev-vdW-DF2": 0.08, "RPBE": 0.12, "ωB97M-V": 0.07}, "agreement": "The slab's 4 methods with dispersion disagree on the sign, and span 0.14 eV. RPBE, without dispersion, has the same sign as r²SCAN+rVV10."}, {"quantity": "reaction energy before anything leaves", "definition": "The energy of the path's end less that of the reactants apart.", "eV": {"r²SCAN+rVV10": -1.83, "HSE06-D3(BJ)": -1.79, "rev-vdW-DF2": -1.58, "RPBE": -0.68, "ωB97M-V": -1.72}, "agreement": "The slab's 4 methods with dispersion agree on the sign, and span 0.25 eV, or 14% of r²SCAN+rVV10's value. RPBE, without dispersion, has the same sign as r²SCAN+rVV10.", "zero_point_term_to_add_eV": {"r²SCAN+rVV10": 0.26}}, {"quantity": "desorption energy of what leaves", "definition": "The energy of the products apart less that of the path's end. It includes the surface's relaxation afterwards, and no barrier to it was searched for. In r²SCAN+rVV10 its surface after the step lies 0.21 eV above the lowest product found, so a better way to the gas may need up to that much less.", "eV": {"r²SCAN+rVV10": 2.12, "HSE06-D3(BJ)": 1.9, "rev-vdW-DF2": 1.79, "RPBE": 0.63, "ωB97M-V": 2.01}, "agreement": "The slab's 4 methods with dispersion agree on the sign, and span 0.33 eV, or 16% of r²SCAN+rVV10's value. RPBE, without dispersion, has the same sign as r²SCAN+rVV10.", "zero_point_term_to_add_eV": {"r²SCAN+rVV10": -0.22}}], "states": {"about": "All of these are r²SCAN+rVV10's, unless a key names another method. An atom's number is its place in the cell, and a bonded neighbour is any atom within about 1.3 times the sum of the covalent radii, which at a saddle can be a mere contact. Energies count from the surface before the step, with any arriving gas far away. Stiff vibrations are the harmonic ones above 1300 cm⁻¹, of the atoms around the reacting bonds alone. A slab's gap and edges are those of the whole thin slab at its k-points, surface states and underside included, so they aren't the material's own. Where a molecule has no bound empty level, its LUMO is a state of its box. The dipole is the whole cell's, and is positive where its positive end is on top.", "in_order": [{"state": "the surface before the step", "is": "a minimum", "lengths_Å": {"O113–Hf93": 2.2, "O113–Hf97": 2.13}, "stiff_vibrations_per_cm": [3488, 3847], "bonded_neighbours_Å": {"Hf93": "O105 2.01, O90 2.05, O103 2.18, O113 2.20, O85 2.20, O78 2.21, O82 2.27", "Hf97": "O108 1.96, O91 2.05, O85 2.07, O113 2.13, O102 2.15, O84 2.20", "O113": "H118 0.96, Hf97 2.13, Hf93 2.20"}, "bader_charges_e": {"Hf93": 2.72, "Hf97": 2.69, "O113": -1.29}, "gap_eV": {"r²SCAN+rVV10": 4.83, "HSE06-D3(BJ)": 5.98}, "band_edges_from_the_vacuum_eV": {"r²SCAN+rVV10": {"highest_filled": -7.09, "lowest_empty": -2.26}, "HSE06-D3(BJ)": {"highest_filled": -7.83, "lowest_empty": -1.85}}, "dipole_e_Å": -0.01}, {"state": "the first arriving gas", "is": "a molecule of HCl", "lengths_Å": {"Cl121–H122": 1.28}, "stiff_vibrations_per_cm": [2974], "bonded_neighbours_Å": {"Cl121": "H122 1.28", "H122": "Cl121 1.28"}, "bader_charges_e": {"Cl121": -0.29, "H122": 0.29}, "homo_lumo_gap_eV": {"r²SCAN+rVV10": 7.77, "HSE06-D3(BJ)": 8.29}}, {"state": "the second arriving gas", "is": "a molecule of H₂O", "lengths_Å": {"O123–H124": 0.96}, "stiff_vibrations_per_cm": [1642, 3811, 3913], "bonded_neighbours_Å": {"O123": "H124 0.96, H125 0.96", "H124": "O123 0.96"}, "bader_charges_e": {"O123": -1.13, "H124": 0.57}, "homo_lumo_gap_eV": {"r²SCAN+rVV10": 7.22, "HSE06-D3(BJ)": 7.97}}, {"state": "the path's start", "is": "no minimum, but the point from which DFT's free relaxation began, as the potential's search placed it", "energy_eV": -0.6, "lengths_Å": {"Hf97–Cl121": 4.89, "O123–H122": 1.69, "O113–H124": 2.49, "Cl121–H122": 1.32, "O123–H124": 0.97, "O113–Hf93": 2.25, "O113–Hf97": 2.16}}, {"state": "the path's end", "is": "a minimum", "energy_eV": -1.83, "lengths_Å": {"Hf97–Cl121": 2.59, "O123–H122": 0.99, "O113–H124": 1.04, "Cl121–H122": 2.86, "O123–H124": 1.5, "O113–Hf93": 2.43, "O113–Hf97": 2.34}, "stiff_vibrations_per_cm": [1656, 1703, 2385, 3337, 3636, 3698, 3770], "bonded_neighbours_Å": {"Hf93": "O90 2.01, O105 2.03, O103 2.15, O85 2.16, O78 2.18, O82 2.25, O113 2.43", "Hf97": "O91 2.00, O108 2.01, O85 2.13, O102 2.16, O84 2.28, O113 2.34, Cl121 2.59", "O113": "H118 0.97, H124 1.04, Hf97 2.34, Hf93 2.43", "Cl121": "Hf97 2.59", "H122": "O123 0.99", "O123": "H125 0.97, H122 0.99", "H124": "O113 1.04"}, "bader_charges_e": {"Hf93": 2.72, "Hf97": 2.69, "O113": -1.29, "Cl121": -0.74, "H122": 0.63, "O123": -1.19, "H124": 0.66}, "gap_eV": {"r²SCAN+rVV10": 4.44, "HSE06-D3(BJ)": 5.49}, "dipole_e_Å": -0.05}, {"state": "the surface after the step", "is": "a minimum", "lengths_Å": {"Hf97–Cl121": 2.51}, "stiff_vibrations_per_cm": [3640], "bonded_neighbours_Å": {"Hf93": "O105 1.98, O90 1.99, O103 2.13, O85 2.13, O78 2.17, O82 2.22", "Hf97": "O91 1.96, O108 1.98, O85 2.13, O102 2.15, O84 2.32, Cl121 2.51", "Cl121": "Hf97 2.51"}, "bader_charges_e": {"Hf93": 2.7, "Hf97": 2.64, "Cl121": -0.71}, "gap_eV": {"r²SCAN+rVV10": 4.2, "HSE06-D3(BJ)": 5.24}, "band_edges_from_the_vacuum_eV": {"r²SCAN+rVV10": {"highest_filled": -7.0, "lowest_empty": -2.8}, "HSE06-D3(BJ)": {"highest_filled": -7.64, "lowest_empty": -2.4}}, "dipole_e_Å": -0.32}, {"state": "the first leaving gas", "is": "a molecule of H₂O", "lengths_Å": {"O113–H124": 0.96}, "stiff_vibrations_per_cm": [1641, 3810, 3913], "bonded_neighbours_Å": {"O113": "H124 0.96, H118 0.96", "H124": "O113 0.96"}, "bader_charges_e": {"O113": -1.14, "H124": 0.57}, "homo_lumo_gap_eV": {"r²SCAN+rVV10": 7.22, "HSE06-D3(BJ)": 7.97}}, {"state": "the second leaving gas", "is": "a molecule of H₂O", "lengths_Å": {"O123–H122": 0.96}, "stiff_vibrations_per_cm": [1643, 3810, 3912], "bonded_neighbours_Å": {"H122": "O123 0.96", "O123": "H125 0.96, H122 0.96"}, "bader_charges_e": {"H122": 0.57, "O123": -1.13}, "homo_lumo_gap_eV": {"r²SCAN+rVV10": 7.22, "HSE06-D3(BJ)": 7.97}}]}, "structures": {"about": "Positions in Å of the reacting groups and the atoms that hold them, with the vacuum along +z. The minima and saddles are r²SCAN+rVV10's. The slab is periodic in its plane, so two bonded atoms may be printed a cell apart.", "the path's start": "O78 5.95 8.69 13.64; O82 7.80 6.46 14.18; O84 7.81 11.64 14.18; O85 8.26 9.12 14.48; O90 5.01 6.94 15.28; O91 10.09 12.12 15.28; Hf93 6.77 7.95 15.57; Hf97 8.84 10.59 15.82; O102 10.66 9.56 16.35; O103 5.58 9.58 16.36; O105 7.52 6.49 16.74; O108 7.44 11.63 16.72; O113 8.03 9.04 17.08; H118 8.65 8.36 17.34; Cl121 9.12 12.19 20.43; H122 8.46 11.04 20.50; O123 7.62 9.57 20.45; H124 7.65 9.27 19.53; H125 8.00 8.86 20.98", "the path's end": "O78 5.99 8.66 13.61; O82 7.78 6.47 14.18; O84 7.83 11.67 14.20; O85 8.28 9.15 14.63; O90 5.02 6.92 15.25; O91 10.11 12.11 15.19; Hf93 6.73 7.93 15.53; Hf97 8.92 10.69 15.94; O102 10.62 9.43 16.33; O103 5.57 9.58 16.28; O105 7.59 6.55 16.74; O108 7.24 11.54 16.66; O113 7.97 9.04 17.30; H118 8.45 8.25 17.59; Cl121 9.77 11.61 18.21; H122 6.96 11.16 18.36; O123 6.95 10.48 19.09; H124 7.53 9.50 18.13; H125 7.70 10.76 19.63"}, "run_times": ["search for the step's paths with the learned potential PET-MAD and D3(BJ) (125 atoms): 4,711 s on 16 vCPUs (AMD EPYC).", "starts for a second search with the learned potential PET-MAD and D3(BJ) (125 atoms): 474 s on 8 vCPUs (AMD EPYC).", "searches for saddles and their ends with a learned potential, and not DFT (125 atoms): 162 s on one shared H100.", "r²SCAN+rVV10 relaxation, with the learned potential PET-MAD choosing the steps, 11 runs (119 to 125 atoms): 53 to 212 s each on 16 vCPUs (AMD EPYC, Intel Xeon, Intel Xeon 6975P-C).", "r²SCAN+rVV10 single point, with a search for lower electronic states, 13 runs (119 to 125 atoms): 91 to 333 s each on 16 vCPUs (AMD EPYC, AMD EPYC 9755, Intel Xeon).", "r²SCAN+rVV10 relaxation of a molecule in the DFT code, with the learned potential PET-MAD choosing the steps, 4 runs (2 to 3 atoms): 9 to 17 s each on 8 vCPUs (AMD EPYC).", "r²SCAN+rVV10 single point of a molecule in the DFT code, with a search for lower electronic states, 4 runs (2 to 3 atoms): 13 to 21 s each on 8 vCPUs (AMD EPYC).", "r²SCAN+rVV10 search for saddles and their ends in the DFT code, with the learned potential PET-MAD choosing the steps (125 atoms): 195 s on 16 vCPUs (AMD EPYC).", "search for the lowest product with the learned potential PET-MAD and D3(BJ), 2 runs (122 to 125 atoms): 361 to 586 s each on 16 vCPUs (AMD EPYC).", "first guesses at the step's saddles with the learned potential PET-MAD and D3(BJ) (122 atoms): 253 s on 16 vCPUs (Intel Xeon).", "relaxations with a learned potential, and not DFT (119 atoms): 38 s on one shared H100.", "checks of the proposed structures with the learned potential PET-MAD and D3(BJ) (122 atoms): 38 s on 8 vCPUs (Intel Xeon).", "relaxations with the learned potential PET-MAD and D3(BJ) (119 atoms): 47 s on 8 vCPUs (AMD EPYC).", "rev-vdW-DF2 single point, with a search for lower electronic states, 2 runs (119 to 120 atoms): 56 to 88 s each on 16 vCPUs (AMD EPYC, Intel Xeon).", "RPBE single point, with a search for lower electronic states, 2 runs (119 to 120 atoms): 50 to 56 s each on 16 vCPUs (AMD EPYC).", "HSE06-D3(BJ) single point, with a search for lower electronic states, 2 runs (119 to 120 atoms): 16 to 23 s each on one H200.", "ωB97M-V single point, with a search for lower electronic states, 2 runs (119 to 120 atoms): 45 to 46 s each on one H200.", "rev-vdW-DF2 single point of a molecule in the DFT code, with a search for lower electronic states, 4 runs (2 to 3 atoms): 9 to 41 s each on 8 vCPUs (AMD EPYC, Intel Xeon).", "RPBE single point of a molecule in the DFT code, with a search for lower electronic states, 4 runs (2 to 3 atoms): 6 to 8 s each on 8 vCPUs (AMD EPYC, Intel Xeon).", "HSE06-D3(BJ) single point of a molecule in the DFT code, with a search for lower electronic states, 4 runs (2 to 3 atoms): 11 to 14 s each on 8 vCPUs (AMD EPYC, Intel Xeon).", "ωB97M-V single point of a molecule in the DFT code, with a search for lower electronic states, 4 runs (2 to 3 atoms): 30 to 122 s each on 8 vCPUs (AMD EPYC, Intel Xeon).", "rev-vdW-DF2 single points on 2 structures in the DFT code, with a search for lower electronic states (125 atoms): 136 s on 16 vCPUs (Intel Xeon).", "RPBE single points on 2 structures in the DFT code, with a search for lower electronic states (125 atoms): 72 s on 16 vCPUs (AMD EPYC).", "HSE06-D3(BJ) single points on 2 structures in the DFT code, with a search for lower electronic states (125 atoms): 37 s on one H200.", "ωB97M-V single points on 2 structures in the DFT code, with a search for lower electronic states (125 atoms): 81 s on one H200.", "r²SCAN+rVV10 force constants by finite differences in the DFT code, 3 runs (119 to 125 atoms): 432 to 1,569 s each on 16 vCPUs (AMD EPYC, Intel Xeon).", "r²SCAN+rVV10 force constants by finite differences in the DFT code, 4 runs (2 to 3 atoms): 27 to 138 s each on 8 vCPUs (AMD EPYC, Intel Xeon)."]}